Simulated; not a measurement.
{"formula": "FePd5Au2", "space_group": "I4/mmm", "property": "orbital make-up of the electronic states", "method": {"name": "r²SCAN, with Löwdin's projections of the states", "program": "our DFT code", "known_error": "In our tests on 61 crystals, our DFT code and VASP agreed within 0.05 eV on a centre and 1 point on a share nine times in ten, but another choice of orbitals often changes a share by 10 to 60% of itself, and typically moves a centre by 0.1 eV, or by 0.3 for an early metal's d and 0.7 for a metal's p."}, "notes": ["Our DFT code projects the states on free atoms' orbitals, made orthogonal by Löwdin's method, and our own script averages over energy, so counts and shares are approximate.", "A shell's centre is the mean energy of the middle 80% of its filled states, over all its element's atoms, and its marks are the means around their 10% and 90% points. Its count includes its share of the bonds, so a formally empty shell has one too.", "Energies are from the Fermi level, and states are counted down to −12 eV. A shell may have gaps between its marks, so its centre is a mean and needn't be a level. Weight in a distant band can pull a mark far out, and the centre too.", "Densities of states are of both spins, and are converged to about 5%, except beside narrow peaks and in dips. Those at the Fermi level are averaged over about 0.1 eV, so beside a steep edge they take in its tail.", "The rest of the states lies in shells that aren't named, such as most elements' outer s, or in no orbital, as between the atoms. Most metals' empty p shells aren't projected on, so their neighbours' counts and shares take in part of that weight.", "These states are calculated without spin–orbit coupling, which would split Au 5d.", "The remaining notes are on the crystal's structure and ground state.", "r²SCAN puts the magnetic metals Cr, Fe and Co too low in energy beside many of their compounds, so one that has been made can seem unstable, most of all where that element is among its competing phases.", "r²SCAN can give a metal moments that are too large, or that the real one lacks, and can choose the wrong order."], "structure": {"cell": {"a": 5.627, "c": 7.74}, "sites": [["Fe", "2a", 0, 0, 0], ["Pd", "2b", 0, 0, 0.5], ["Pd", "8f", 0.25, 0.25, 0.25], ["Au", "4c", 0, 0.5, 0]], "relaxed_in": "r²SCAN", "starting_structure": "a calculated one from the Alexandria database"}, "values": {"filled_shells": {"Fe 3d": {"electrons_per_atom": 6.3, "centre_eV": -4.12, "lower_mark_eV": -5.7, "upper_mark_eV": -1.2}, "Pd 4d": {"electrons_per_atom": 9.4, "centre_eV": -2.53, "lower_mark_eV": -5.0, "upper_mark_eV": -0.7}, "Au 5d": {"electrons_per_atom": 9.7, "centre_eV": -4.41, "lower_mark_eV": -5.7, "upper_mark_eV": -1.6}}, "states_at_the_fermi_level_per_eV_per_atom": 0.68, "mean_states_per_eV_per_atom_in_ranges_from_the_fermi_level": {"−1.5 to 0 eV": 1.34, "−0.3 to 0 eV": 0.74, "0 to 0.3 eV": 0.72, "0 to 1.5 eV": 0.6}, "shares_at_the_fermi_level_percent": {"Pd 4d": 56, "Fe 3d": 25, "Au 5d": 5, "the rest": 15}, "states_at_the_fermi_level_per_eV_per_atom_of_its_element": {"Fe 3d": 1.34, "Pd 4d": 0.61, "Au 5d": 0.12}}, "ground_state": {"method": "r²SCAN", "program": "our DFT code", "energy_above_hull_meV_per_atom": 48, "magnetic_order": "ferromagnetic"}, "notes_on_the_results": {"notes": ["Within 1.5 eV of the Fermi level the density of states, per eV and atom and averaged over about 0.1 eV, is highest (1.63) at −1.40 eV. Within 1.5 eV of the Fermi level it is lowest (0.30) at +1.45 eV."]}, "run_times": {"this_property": ["Our DFT code, r²SCAN single point with density of states (8 atoms, 9×9×9 k-mesh, 17×17×17 k-mesh for the density of states, spin-polarised): 57 s on 16 vCPUs (AMD EPYC)."]}}